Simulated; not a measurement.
{"material": "amorphous Hf₀.₇La₀.₃O₁.₃₅N₀.₃₄ on GaN", "family": "amorphous insulators on GaN and silicon carbide", "design": {"channel": "GaN", "host": "Hf", "guest": "La", "share": 0.3, "nitrogen": 0.2}, "what": "one periodic stack of amorphous Hf₀.₇La₀.₃O₁.₃₅N₀.₃₄ and GaN(0001), with two interfaces", "formula": "Ga120Hf28La12H18N136O59", "method": "Quenched from the melt with the learned potential PET-MAD, and partly relaxed in r²SCAN with the channel's inner planes held. The barriers use this stack's line-up, HSE06 edges for the channel, and dielectric-dependent PBE0 edges for the vibrating glass. The channel is two mirrored halves, whose backs are capped with hydrogen and face each other across a gap.", "check_against_measurements": {"summary": "Barriers for holes were compared with 18 photoemission values from three groups, mostly of simple oxides on GaN. A change of insulator within one group's values was 0.63 eV off, against 1.03 eV for predicting no change, but among the metal oxides alone it was hardly better than predicting no change. Barriers for electrons failed the same check (1.6 eV off, no better than no change), and oxynitrides, the interface's own dipole and the other properties are unchecked.", "properties": {"barrier for holes": {"bar": "missed, with an error in a change of 0.63 eV, where 0.5 was allowed and predicting no change gives 1.03", "least_change_taken_as_resolved": "0.65 eV"}}, "failed": {"barrier for electrons": "an error in a change of 1.63 eV, against a bar of 0.50 and 1.60 for predicting no change"}}, "known_limit": "Against 12 measured cases on GaN and SiC, ten of this method's conduction edges were within about 0.8 eV, as often high as low. MgO's was about 3 eV too low, and that of an oxide of Al and Ti 1.5 eV too high. So a change in the barrier for electrons between insulators was no better than predicting none.", "caveats": ["By our own rule, a cell is partly crystallised if its cations' strongest Bragg peak is over half a perfect crystal's. Glassy ones have 0.15 to 0.4 of it, and some lie between.", "The hybrid's gaps of these glasses can miss those of real films by about 2 eV either way. Silica's is 9.9 eV against a measured 8.9 (Afanas'ev and Stesmans, 2000), and MgO's barriers on GaN are 2.3 eV for holes and 0.1 for electrons, against a measured 1.2 and 2.8 (Supardan and colleagues, 2019)."], "against_photoemission": "This very pair wasn't compared. In the check's HfO₂ on GaN, the barrier for holes is 0.31 eV above the median of 2 series of measurements (whose values span 1.3 eV). Nitrogen moves the valence edge, and this design may miss by another amount.", "quench_ps": 13.8, "partly_crystallised": false, "strongest_bragg_peak_of_the_cations": 0.238, "barriers_ev": {"electrons": 0.917, "holes": 0.307}, "r2scan_gap_at_one_k_point_ev": 2.16, "largest_force_left_ev_angstrom": 0.044, "structure_from_learned_potential": {"lattice_angstrom": [[9.567, 5.524, 0.0], [-9.567, 5.524, 0.0], [0.0, 0.0, 46.506]], "sites_fractional": [["Ga", 0.9977, 0.4989, 0.6033], ["Ga", 0.1631, 0.8384, 0.6008], ["Ga", 0.9975, 0.0018, 0.6053], ["Ga", 0.1615, 0.3316, 0.6057], ["Ga", 0.3316, 0.6679, 0.5992], ["Ga", 0.336, 0.1726, 0.6044], ["Ga", 0.4958, 0.5066, 0.6035], ["Ga", 0.6635, 0.8318, 0.6016], ["Ga", 0.4922, 0.9948, 0.6022], ["Ga", 0.6668, 0.3367, 0.6005], ["Ga", 0.8316, 0.6685, 0.6052], ["Ga", 0.8305, 0.1634, 0.6056], ["N", 0.1626, 0.6682, 0.589], ["N", 0.3312, 0.0046, 0.5892], ["N", 0.1651, 0.1675, 0.5907], ["N", 0.3259, 0.4964, 0.5896], ["N", 0.4988, 0.8341, 0.5879], ["N", 0.4997, 0.3401, 0.5899], ["N", 0.6649, 0.6663, 0.5891], ["N", 0.8318, 0.0002, 0.59], ["N", 0.664, 0.165, 0.59], ["N", 0.835, 0.5033, 0.5895], ["N", 0.9955, 0.8363, 0.5894], ["N", 0.9955, 0.3308, 0.5907], ["Ga", 0.1653, 0.6665, 0.5469], ["Ga", 0.3333, 0.0013, 0.5472], ["Ga", 0.1661, 0.1665, 0.5484], ["Ga", 0.3321, 0.4981, 0.5473], ["Ga", 0.5007, 0.8341, 0.5464], ["Ga", 0.4994, 0.3341, 0.5475], ["Ga", 0.6668, 0.6663, 0.5475], ["Ga", 0.834, 0.0006, 0.5479], ["Ga", 0.6672, 0.1661, 0.5477], ["Ga", 0.8343, 0.5014, 0.5474], ["Ga", 0.9984, 0.8339, 0.5476], ["Ga", 0.9996, 0.3326, 0.5482], ["N", 0.0, 0.5, 0.5337], ["N", 0.1667, 0.8333, 0.5337], ["N", 0.0, 0.0, 0.5337], ["N", 0.1667, 0.3333, 0.5337], ["N", 0.3333, 0.6667, 0.5337], ["N", 0.3333, 0.1667, 0.5337], ["N", 0.5, 0.5, 0.5337], ["N", 0.6667, 0.8333, 0.5337], ["N", 0.5, 0.0, 0.5337], ["N", 0.6667, 0.3333, 0.5337], ["N", 0.8333, 0.6667, 0.5337], ["N", 0.8333, 0.1667, 0.5337], ["Ga", 0.0, 0.5, 0.4916], ["Ga", 0.1667, 0.8333, 0.4916], ["Ga", 0.0, 0.0, 0.4916], ["Ga", 0.1667, 0.3333, 0.4916], ["Ga", 0.3333, 0.6667, 0.4916], ["Ga", 0.3333, 0.1667, 0.4916], ["Ga", 0.5, 0.5, 0.4916], ["Ga", 0.6667, 0.8333, 0.4916], ["Ga", 0.5, 0.0, 0.4916], ["Ga", 0.6667, 0.3333, 0.4916], ["Ga", 0.8333, 0.6667, 0.4916], ["Ga", 0.8333, 0.1667, 0.4916], ["N", 0.1667, 0.6667, 0.4779], ["N", 0.3333, 1.0, 0.4779], ["N", 0.1667, 0.1667, 0.4779], ["N", 0.3333, 0.5, 0.4779], ["N", 0.5, 0.8333, 0.4779], ["N", 0.5, 0.3333, 0.4779], ["N", 0.6667, 0.6667, 0.4779], ["N", 0.8333, 1.0, 0.4779], ["N", 0.6667, 0.1667, 0.4779], ["N", 0.8333, 0.5, 0.4779], ["N", 0.0, 0.8333, 0.4779], ["N", 1.0, 0.3333, 0.4779], ["Ga", 0.1667, 0.6667, 0.4358], ["Ga", 0.3333, 1.0, 0.4358], ["Ga", 0.1667, 0.1667, 0.4358], ["Ga", 0.3333, 0.5, 0.4358], ["Ga", 0.5, 0.8333, 0.4358], ["Ga", 0.5, 0.3333, 0.4358], ["Ga", 0.6667, 0.6667, 0.4358], ["Ga", 0.8333, 1.0, 0.4358], ["Ga", 0.6667, 0.1667, 0.4358], ["Ga", 0.8333, 0.5, 0.4358], ["Ga", 0.0, 0.8333, 0.4358], ["Ga", 1.0, 0.3333, 0.4358], ["N", 0.0, 0.5, 0.422], ["N", 0.1667, 0.8333, 0.422], ["N", 0.0, 0.0, 0.422], ["N", 0.1667, 0.3333, 0.422], ["N", 0.3333, 0.6667, 0.422], ["N", 0.3333, 0.1667, 0.422], ["N", 0.5, 0.5, 0.422], ["N", 0.6667, 0.8333, 0.422], ["N", 0.5, 0.0, 0.422], ["N", 0.6667, 0.3333, 0.422], ["N", 0.8333, 0.6667, 0.422], ["N", 0.8333, 0.1667, 0.422], ["Ga", 0.0, 0.5, 0.3799], ["Ga", 0.1667, 0.8333, 0.3799], ["Ga", 0.0, 0.0, 0.3799], ["Ga", 0.1667, 0.3333, 0.3799], ["Ga", 0.3333, 0.6667, 0.3799], ["Ga", 0.3333, 0.1667, 0.3799], ["Ga", 0.5, 0.5, 0.3799], ["Ga", 0.6667, 0.8333, 0.3799], ["Ga", 0.5, 0.0, 0.3799], ["Ga", 0.6667, 0.3333, 0.3799], ["Ga", 0.8333, 0.6667, 0.3799], ["Ga", 0.8333, 0.1667, 0.3799], ["N", 0.1667, 0.6667, 0.3662], ["N", 0.3333, 1.0, 0.3662], ["N", 0.1667, 0.1667, 0.3662], ["N", 0.3333, 0.5, 0.3662], ["N", 0.5, 0.8333, 0.3662], ["N", 0.5, 0.3333, 0.3662], ["N", 0.6667, 0.6667, 0.3662], ["N", 0.8333, 1.0, 0.3662], ["N", 0.6667, 0.1667, 0.3662], ["N", 0.8333, 0.5, 0.3662], ["N", 0.0, 0.8333, 0.3662], ["N", 1.0, 0.3333, 0.3662], ["H", 0.3333, 1.0, 0.3442], ["H", 0.1667, 0.1667, 0.3442], ["H", 0.3333, 0.5, 0.3442], ["H", 0.5, 0.8333, 0.3442], ["H", 0.6667, 0.6667, 0.3442], ["H", 0.6667, 0.1667, 0.3442], ["H", 0.8333, 0.5, 0.3442], ["H", 0.0, 0.8333, 0.3442], ["H", 1.0, 0.3333, 0.3442], ["Ga", 0.9954, 0.492, 0.0008], ["Ga", 0.1679, 0.8322, 0.0017], ["Ga", 0.996, 0.9974, 0.0035], ["Ga", 0.1619, 0.3277, 0.9994], ["Ga", 0.3315, 0.6639, 0.9952], ["Ga", 0.3288, 0.1614, 0.999], ["Ga", 0.4947, 0.4942, 0.0001], ["Ga", 0.6622, 0.8322, 0.9973], ["Ga", 0.4985, 0.9989, 0.9993], ["Ga", 0.6633, 0.3299, 0.0005], ["Ga", 0.8316, 0.6609, 0.0049], ["Ga", 0.829, 0.1639, 0.9988], ["N", 0.1653, 0.6621, 0.0123], ["N", 0.3323, 0.998, 0.0139], ["N", 0.1655, 0.1649, 0.0144], ["N", 0.3294, 0.4983, 0.0127], ["N", 0.4953, 0.8289, 0.0125], ["N", 0.4953, 0.3285, 0.0138], ["N", 0.6631, 0.6646, 0.0133], ["N", 0.827, 0.9965, 0.0136], ["N", 0.6641, 0.1641, 0.0136], ["N", 0.8304, 0.4929, 0.0153], ["N", 0.9998, 0.8304, 0.0151], ["N", 0.9965, 0.3276, 0.0137], ["Ga", 0.1677, 0.6658, 0.0552], ["Ga", 0.3341, 0.0005, 0.0559], ["Ga", 0.1678, 0.1677, 0.0561], ["Ga", 0.3327, 0.5006, 0.055], ["Ga", 0.499, 0.8321, 0.0547], ["Ga", 0.4994, 0.3327, 0.0557], ["Ga", 0.665, 0.667, 0.0558], ["Ga", 0.8312, 0.9995, 0.0557], ["Ga", 0.6665, 0.1661, 0.0556], ["Ga", 0.8329, 0.4979, 0.0568], ["Ga", 0.0008, 0.8334, 0.057], ["Ga", 0.9996, 0.332, 0.0557], ["N", 0.0, 0.5, 0.0696], ["N", 0.1667, 0.8333, 0.0696], ["N", 0.0, 0.0, 0.0696], ["N", 0.1667, 0.3333, 0.0696], ["N", 0.3333, 0.6667, 0.0696], ["N", 0.3333, 0.1667, 0.0696], ["N", 0.5, 0.5, 0.0696], ["N", 0.6667, 0.8333, 0.0696], ["N", 0.5, 0.0, 0.0696], ["N", 0.6667, 0.3333, 0.0696], ["N", 0.8333, 0.6667, 0.0696], ["N", 0.8333, 0.1667, 0.0696], ["Ga", 0.0, 0.5, 0.1117], ["Ga", 0.1667, 0.8333, 0.1117], ["Ga", 0.0, 0.0, 0.1117], ["Ga", 0.1667, 0.3333, 0.1117], ["Ga", 0.3333, 0.6667, 0.1117], ["Ga", 0.3333, 0.1667, 0.1117], ["Ga", 0.5, 0.5, 0.1117], ["Ga", 0.6667, 0.8333, 0.1117], ["Ga", 0.5, 0.0, 0.1117], ["Ga", 0.6667, 0.3333, 0.1117], ["Ga", 0.8333, 0.6667, 0.1117], ["Ga", 0.8333, 0.1667, 0.1117], ["N", 0.1667, 0.6667, 0.1255], ["N", 0.3333, 1.0, 0.1255], ["N", 0.1667, 0.1667, 0.1255], ["N", 0.3333, 0.5, 0.1255], ["N", 0.5, 0.8333, 0.1255], ["N", 0.5, 0.3333, 0.1255], ["N", 0.6667, 0.6667, 0.1255], ["N", 0.8333, 1.0, 0.1255], ["N", 0.6667, 0.1667, 0.1255], ["N", 0.8333, 0.5, 0.1255], ["N", 0.0, 0.8333, 0.1255], ["N", 1.0, 0.3333, 0.1255], ["Ga", 0.1667, 0.6667, 0.1675], ["Ga", 0.3333, 1.0, 0.1675], ["Ga", 0.1667, 0.1667, 0.1675], ["Ga", 0.3333, 0.5, 0.1675], ["Ga", 0.5, 0.8333, 0.1675], ["Ga", 0.5, 0.3333, 0.1675], ["Ga", 0.6667, 0.6667, 0.1675], ["Ga", 0.8333, 1.0, 0.1675], ["Ga", 0.6667, 0.1667, 0.1675], ["Ga", 0.8333, 0.5, 0.1675], ["Ga", 0.0, 0.8333, 0.1675], ["Ga", 1.0, 0.3333, 0.1675], ["N", 0.0, 0.5, 0.1813], ["N", 0.1667, 0.8333, 0.1813], ["N", 0.0, 0.0, 0.1813], ["N", 0.1667, 0.3333, 0.1813], ["N", 0.3333, 0.6667, 0.1813], ["N", 0.3333, 0.1667, 0.1813], ["N", 0.5, 0.5, 0.1813], ["N", 0.6667, 0.8333, 0.1813], ["N", 0.5, 0.0, 0.1813], ["N", 0.6667, 0.3333, 0.1813], ["N", 0.8333, 0.6667, 0.1813], ["N", 0.8333, 0.1667, 0.1813], ["Ga", 0.0, 0.5, 0.2234], ["Ga", 0.1667, 0.8333, 0.2234], ["Ga", 0.0, 0.0, 0.2234], ["Ga", 0.1667, 0.3333, 0.2234], ["Ga", 0.3333, 0.6667, 0.2234], ["Ga", 0.3333, 0.1667, 0.2234], ["Ga", 0.5, 0.5, 0.2234], ["Ga", 0.6667, 0.8333, 0.2234], ["Ga", 0.5, 0.0, 0.2234], ["Ga", 0.6667, 0.3333, 0.2234], ["Ga", 0.8333, 0.6667, 0.2234], ["Ga", 0.8333, 0.1667, 0.2234], ["N", 0.1667, 0.6667, 0.2371], ["N", 0.3333, 1.0, 0.2371], ["N", 0.1667, 0.1667, 0.2371], ["N", 0.3333, 0.5, 0.2371], ["N", 0.5, 0.8333, 0.2371], ["N", 0.5, 0.3333, 0.2371], ["N", 0.6667, 0.6667, 0.2371], ["N", 0.8333, 1.0, 0.2371], ["N", 0.6667, 0.1667, 0.2371], ["N", 0.8333, 0.5, 0.2371], ["N", 0.0, 0.8333, 0.2371], ["N", 1.0, 0.3333, 0.2371], ["H", 0.3333, 1.0, 0.2591], ["H", 0.1667, 0.1667, 0.2591], ["H", 0.3333, 0.5, 0.2591], ["H", 0.5, 0.8333, 0.2591], ["H", 0.6667, 0.6667, 0.2591], ["H", 0.6667, 0.1667, 0.2591], ["H", 0.8333, 0.5, 0.2591], ["H", 0.0, 0.8333, 0.2591], ["H", 1.0, 0.3333, 0.2591], ["O", 0.96, 0.8075, 0.9205], ["O", 0.0977, 0.3548, 0.828], ["O", 0.7309, 0.0227, 0.8037], ["O", 0.655, 0.3301, 0.9604], ["O", 0.4694, 0.467, 0.8439], ["Hf", 0.6762, 0.7365, 0.7236], ["O", 0.6459, 0.8256, 0.6417], ["O", 0.6714, 0.3323, 0.6409], ["N", 0.8907, 0.4446, 0.7355], ["O", 0.0971, 0.0867, 0.9072], ["O", 0.2865, 0.6534, 0.6935], ["O", 0.3364, 0.6855, 0.6391], ["La", 0.9951, 0.0326, 0.7373], ["Hf", 0.3328, 0.0637, 0.7231], ["N", 0.3388, 0.6613, 0.9528], ["Hf", 0.1417, 0.0002, 0.9394], ["Hf", 0.5646, 0.4453, 0.8793], ["O", 0.3488, 0.2025, 0.6438], ["N", 0.9971, 0.5906, 0.901], ["N", 0.8315, 0.6728, 0.6453], ["La", 0.3425, 0.4045, 0.7374], ["N", 0.4971, 0.4871, 0.9582], ["O", 0.655, 0.3837, 0.7792], ["Hf", 0.0062, 0.9379, 0.8358], ["N", 0.1748, 0.0148, 0.6964], ["La", 0.3266, 0.5385, 0.818], ["Hf", 0.9994, 0.4239, 0.7674], ["N", 0.6795, 0.6165, 0.9027], ["O", 0.8569, 0.1036, 0.7034], ["Hf", 0.1859, 0.1641, 0.6667], ["O", 0.2099, 0.6367, 0.8497], ["O", 0.3509, 0.8408, 0.9004], ["N", 0.6592, 0.8262, 0.9557], ["O", 0.2398, 0.088, 0.7572], ["O", 0.5015, 0.9971, 0.9598], ["Hf", 0.6787, 0.6595, 0.9445], ["O", 0.5411, 0.0198, 0.8354], ["O", 0.9284, 0.7781, 0.7546], ["O", 0.4991, 0.5767, 0.7019], ["N", 0.8131, 0.1453, 0.6473], ["O", 0.1559, 0.8316, 0.6412], ["La", 0.3365, 0.9867, 0.852], ["Hf", 0.2031, 0.6491, 0.8915], ["Hf", 0.6658, 0.3248, 0.7396], ["O", 0.0406, 0.6897, 0.69], ["O", 0.9041, 0.7497, 0.8115], ["Hf", 0.9407, 0.1737, 0.8065], ["O", 0.5728, 0.732, 0.82], ["O", 0.4687, 0.2711, 0.7212], ["O", 0.4137, 0.7806, 0.7713], ["N", 0.607, 0.8525, 0.6958], ["O", 0.8308, 0.8247, 0.8606], ["O", 0.0296, 0.5055, 0.6442], ["Hf", 0.632, 0.1685, 0.8003], ["O", 0.046, 0.5905, 0.7959], ["La", 0.9993, 0.3253, 0.6804], ["La", 0.1343, 0.2586, 0.8761], ["Hf", 0.7984, 0.9605, 0.6689], ["N", 0.6171, 0.1315, 0.7574], ["La", 0.6798, 0.9261, 0.8553], ["O", 0.0015, 0.999, 0.9639], ["O", 0.4518, 0.1771, 0.813], ["O", 0.828, 0.1713, 0.9591], ["O", 0.3891, 0.3682, 0.9067], ["O", 0.5832, 0.646, 0.7645], ["O", 0.7163, 0.5429, 0.7197], ["O", 0.8316, 0.6439, 0.9645], ["N", 0.8477, 0.3067, 0.8048], ["Hf", 0.1752, 0.6821, 0.6602], ["Hf", 0.4923, 0.8551, 0.9352], ["O", 0.482, 0.9924, 0.6418], ["La", 0.8132, 0.3187, 0.9258], ["Hf", 0.2718, 0.1592, 0.7996], ["Hf", 0.9904, 0.8297, 0.6673], ["O", 0.9327, 0.0775, 0.8454], ["O", 0.3275, 0.3563, 0.7879], ["Hf", 0.9247, 0.643, 0.7251], ["O", 0.162, 0.332, 0.9597], ["N", 0.8559, 0.829, 0.6989], ["Hf", 0.3138, 0.4747, 0.9381], ["O", 0.9743, 0.4904, 0.9609], ["O", 0.2353, 0.492, 0.8992], ["La", 0.6607, 0.5604, 0.8076], ["O", 0.9236, 0.2324, 0.8966], ["O", 0.2045, 0.5218, 0.7515], ["N", 0.3211, 0.1473, 0.9579], ["O", 0.412, 0.9311, 0.7203], ["Hf", 0.6401, 0.1557, 0.6575], ["O", 0.1966, 0.93, 0.8084], ["O", 0.166, 0.2686, 0.7032], ["Hf", 0.0006, 0.6646, 0.9427], ["Hf", 0.0582, 0.773, 0.7857], ["La", 0.6425, 0.4932, 0.6687], ["Hf", 0.8851, 0.703, 0.8827], ["Hf", 0.6555, 0.0238, 0.7233], ["O", 0.0391, 0.0538, 0.796], ["Hf", 0.4757, 0.6888, 0.6682], ["O", 0.2071, 0.1208, 0.8431], ["O", 0.0767, 0.8357, 0.8622], ["O", 0.6423, 0.9411, 0.9035], ["La", 0.8638, 0.0337, 0.9279], ["O", 0.1376, 0.7461, 0.746], ["O", 0.0019, 0.2426, 0.7647], ["Hf", 0.4859, 0.3046, 0.9391], ["O", 0.157, 0.8335, 0.9602], ["O", 0.5854, 0.2955, 0.9015], ["N", 0.7351, 0.9196, 0.7478], ["O", 0.1465, 0.3141, 0.646], ["Hf", 0.6055, 0.835, 0.7821], ["N", 0.9971, 0.0058, 0.6476], ["O", 0.6633, 0.1964, 0.6994], ["Hf", 0.2984, 0.7283, 0.7355], ["O", 0.4921, 0.5407, 0.6434], ["O", 0.7602, 0.5181, 0.8553], ["La", 0.957, 0.4752, 0.8401]]}, "structure_after_r2scan": {"lattice_angstrom": [[9.567, 5.524, 0.0], [-9.567, 5.524, 0.0], [0.0, 0.0, 46.506]], "sites_fractional": [["Ga", 0.0006, 0.4991, 0.6037], ["Ga", 0.1655, 0.8379, 0.6007], ["Ga", 0.0001, 0.0021, 0.6054], ["Ga", 0.1633, 0.3312, 0.6058], ["Ga", 0.3343, 0.6679, 0.5995], ["Ga", 0.338, 0.1731, 0.6042], ["Ga", 0.4982, 0.5065, 0.604], ["Ga", 0.6653, 0.8317, 0.6017], ["Ga", 0.4938, 0.9948, 0.6026], ["Ga", 0.6688, 0.3366, 0.6008], ["Ga", 0.8328, 0.6673, 0.6056], ["Ga", 0.8324, 0.1631, 0.6056], ["N", 0.1652, 0.668, 0.589], ["N", 0.3333, 0.0047, 0.5892], ["N", 0.1672, 0.1678, 0.5905], ["N", 0.3283, 0.4965, 0.5897], ["N", 0.5008, 0.8345, 0.5879], ["N", 0.5023, 0.3405, 0.5898], ["N", 0.6665, 0.6663, 0.5891], ["N", 0.8339, 0.0, 0.59], ["N", 0.6655, 0.1649, 0.59], ["N", 0.8374, 0.5026, 0.5896], ["N", 0.9975, 0.8357, 0.5896], ["N", 0.9977, 0.3311, 0.5907], ["Ga", 0.1656, 0.6664, 0.547], ["Ga", 0.3337, 0.0014, 0.5473], ["Ga", 0.1663, 0.1665, 0.5484], ["Ga", 0.3323, 0.498, 0.5475], ["Ga", 0.5009, 0.8342, 0.5466], ["Ga", 0.4998, 0.3345, 0.5476], ["Ga", 0.667, 0.6662, 0.5476], ["Ga", 0.8342, 0.0005, 0.548], ["Ga", 0.6672, 0.1661, 0.5478], ["Ga", 0.8347, 0.5015, 0.5477], ["Ga", 0.9985, 0.8338, 0.5478], ["Ga", 0.9997, 0.3326, 0.5483], ["N", 0.0, 0.5, 0.5337], ["N", 0.1667, 0.8333, 0.5337], ["N", 0.0, 0.0, 0.5337], ["N", 0.1667, 0.3333, 0.5337], ["N", 0.3333, 0.6667, 0.5337], ["N", 0.3333, 0.1667, 0.5337], ["N", 0.5, 0.5, 0.5337], ["N", 0.6667, 0.8333, 0.5337], ["N", 0.5, 0.0, 0.5337], ["N", 0.6667, 0.3333, 0.5337], ["N", 0.8333, 0.6667, 0.5337], ["N", 0.8333, 0.1667, 0.5337], ["Ga", 0.0, 0.5, 0.4916], ["Ga", 0.1667, 0.8333, 0.4916], ["Ga", 0.0, 0.0, 0.4916], ["Ga", 0.1667, 0.3333, 0.4916], ["Ga", 0.3333, 0.6667, 0.4916], ["Ga", 0.3333, 0.1667, 0.4916], ["Ga", 0.5, 0.5, 0.4916], ["Ga", 0.6667, 0.8333, 0.4916], ["Ga", 0.5, 0.0, 0.4916], ["Ga", 0.6667, 0.3333, 0.4916], ["Ga", 0.8333, 0.6667, 0.4916], ["Ga", 0.8333, 0.1667, 0.4916], ["N", 0.1667, 0.6667, 0.4779], ["N", 0.3333, 1.0, 0.4779], ["N", 0.1667, 0.1667, 0.4779], ["N", 0.3333, 0.5, 0.4779], ["N", 0.5, 0.8333, 0.4779], ["N", 0.5, 0.3333, 0.4779], ["N", 0.6667, 0.6667, 0.4779], ["N", 0.8333, 1.0, 0.4779], ["N", 0.6667, 0.1667, 0.4779], ["N", 0.8333, 0.5, 0.4779], ["N", 0.0, 0.8333, 0.4779], ["N", 1.0, 0.3333, 0.4779], ["Ga", 0.1667, 0.6667, 0.4358], ["Ga", 0.3333, 1.0, 0.4358], ["Ga", 0.1667, 0.1667, 0.4358], ["Ga", 0.3333, 0.5, 0.4358], ["Ga", 0.5, 0.8333, 0.4358], ["Ga", 0.5, 0.3333, 0.4358], ["Ga", 0.6667, 0.6667, 0.4358], ["Ga", 0.8333, 1.0, 0.4358], ["Ga", 0.6667, 0.1667, 0.4358], ["Ga", 0.8333, 0.5, 0.4358], ["Ga", 0.0, 0.8333, 0.4358], ["Ga", 1.0, 0.3333, 0.4358], ["N", 0.0, 0.5, 0.422], ["N", 0.1667, 0.8333, 0.422], ["N", 0.0, 0.0, 0.422], ["N", 0.1667, 0.3333, 0.422], ["N", 0.3333, 0.6667, 0.422], ["N", 0.3333, 0.1667, 0.422], ["N", 0.5, 0.5, 0.422], ["N", 0.6667, 0.8333, 0.422], ["N", 0.5, 0.0, 0.422], ["N", 0.6667, 0.3333, 0.422], ["N", 0.8333, 0.6667, 0.422], ["N", 0.8333, 0.1667, 0.422], ["Ga", 0.0, 0.5, 0.3799], ["Ga", 0.1667, 0.8333, 0.3799], ["Ga", 0.0, 0.0, 0.3799], ["Ga", 0.1667, 0.3333, 0.3799], ["Ga", 0.3333, 0.6667, 0.3799], ["Ga", 0.3333, 0.1667, 0.3799], ["Ga", 0.5, 0.5, 0.3799], ["Ga", 0.6667, 0.8333, 0.3799], ["Ga", 0.5, 0.0, 0.3799], ["Ga", 0.6667, 0.3333, 0.3799], ["Ga", 0.8333, 0.6667, 0.3799], ["Ga", 0.8333, 0.1667, 0.3799], ["N", 0.1667, 0.6667, 0.3662], ["N", 0.3333, 1.0, 0.3662], ["N", 0.1667, 0.1667, 0.3662], ["N", 0.3333, 0.5, 0.3662], ["N", 0.5, 0.8333, 0.3662], ["N", 0.5, 0.3333, 0.3662], ["N", 0.6667, 0.6667, 0.3662], ["N", 0.8333, 1.0, 0.3662], ["N", 0.6667, 0.1667, 0.3662], ["N", 0.8333, 0.5, 0.3662], ["N", 0.0, 0.8333, 0.3662], ["N", 1.0, 0.3333, 0.3662], ["H", 0.3333, 1.0, 0.3442], ["H", 0.1667, 0.1667, 0.3442], ["H", 0.3333, 0.5, 0.3442], ["H", 0.5, 0.8333, 0.3442], ["H", 0.6667, 0.6667, 0.3442], ["H", 0.6667, 0.1667, 0.3442], ["H", 0.8333, 0.5, 0.3442], ["H", 0.0, 0.8333, 0.3442], ["H", 1.0, 0.3333, 0.3442], ["Ga", 0.9986, 0.4952, 0.0007], ["Ga", 0.1712, 0.8347, 0.0017], ["Ga", 0.0003, 0.0008, 0.0033], ["Ga", 0.166, 0.3314, 0.9998], ["Ga", 0.3358, 0.667, 0.9951], ["Ga", 0.3327, 0.1646, 0.9989], ["Ga", 0.4987, 0.4971, 0.9999], ["Ga", 0.6661, 0.8352, 0.9972], ["Ga", 0.5018, 0.0015, 0.9994], ["Ga", 0.6673, 0.3327, 0.0002], ["Ga", 0.8349, 0.6636, 0.0051], ["Ga", 0.8329, 0.1671, 0.9983], ["N", 0.1688, 0.6649, 0.0124], ["N", 0.3355, 0.0004, 0.0139], ["N", 0.1692, 0.1679, 0.0144], ["N", 0.3336, 0.5014, 0.0129], ["N", 0.4992, 0.8319, 0.0126], ["N", 0.4995, 0.3314, 0.0138], ["N", 0.6666, 0.6674, 0.0135], ["N", 0.8312, 0.9999, 0.0134], ["N", 0.6678, 0.1668, 0.0135], ["N", 0.8334, 0.4955, 0.0154], ["N", 0.0032, 0.8333, 0.015], ["N", 0.9997, 0.3306, 0.0136], ["Ga", 0.1681, 0.6661, 0.0551], ["Ga", 0.3345, 0.0008, 0.0558], ["Ga", 0.1682, 0.1681, 0.056], ["Ga", 0.3333, 0.501, 0.0549], ["Ga", 0.4993, 0.8324, 0.0546], ["Ga", 0.4998, 0.333, 0.0556], ["Ga", 0.6653, 0.6672, 0.0557], ["Ga", 0.8316, 0.9999, 0.0555], ["Ga", 0.6669, 0.1665, 0.0554], ["Ga", 0.833, 0.4981, 0.0567], ["Ga", 0.0012, 0.8339, 0.0568], ["Ga", 0.9998, 0.3323, 0.0555], ["N", 0.0, 0.5, 0.0696], ["N", 0.1667, 0.8333, 0.0696], ["N", 0.0, 0.0, 0.0696], ["N", 0.1667, 0.3333, 0.0696], ["N", 0.3333, 0.6667, 0.0696], ["N", 0.3333, 0.1667, 0.0696], ["N", 0.5, 0.5, 0.0696], ["N", 0.6667, 0.8333, 0.0696], ["N", 0.5, 0.0, 0.0696], ["N", 0.6667, 0.3333, 0.0696], ["N", 0.8333, 0.6667, 0.0696], ["N", 0.8333, 0.1667, 0.0696], ["Ga", 0.0, 0.5, 0.1117], ["Ga", 0.1667, 0.8333, 0.1117], ["Ga", 0.0, 0.0, 0.1117], ["Ga", 0.1667, 0.3333, 0.1117], ["Ga", 0.3333, 0.6667, 0.1117], ["Ga", 0.3333, 0.1667, 0.1117], ["Ga", 0.5, 0.5, 0.1117], ["Ga", 0.6667, 0.8333, 0.1117], ["Ga", 0.5, 0.0, 0.1117], ["Ga", 0.6667, 0.3333, 0.1117], ["Ga", 0.8333, 0.6667, 0.1117], ["Ga", 0.8333, 0.1667, 0.1117], ["N", 0.1667, 0.6667, 0.1255], ["N", 0.3333, 1.0, 0.1255], ["N", 0.1667, 0.1667, 0.1255], ["N", 0.3333, 0.5, 0.1255], ["N", 0.5, 0.8333, 0.1255], ["N", 0.5, 0.3333, 0.1255], ["N", 0.6667, 0.6667, 0.1255], ["N", 0.8333, 1.0, 0.1255], ["N", 0.6667, 0.1667, 0.1255], ["N", 0.8333, 0.5, 0.1255], ["N", 0.0, 0.8333, 0.1255], ["N", 1.0, 0.3333, 0.1255], ["Ga", 0.1667, 0.6667, 0.1675], ["Ga", 0.3333, 1.0, 0.1675], ["Ga", 0.1667, 0.1667, 0.1675], ["Ga", 0.3333, 0.5, 0.1675], ["Ga", 0.5, 0.8333, 0.1675], ["Ga", 0.5, 0.3333, 0.1675], ["Ga", 0.6667, 0.6667, 0.1675], ["Ga", 0.8333, 1.0, 0.1675], ["Ga", 0.6667, 0.1667, 0.1675], ["Ga", 0.8333, 0.5, 0.1675], ["Ga", 0.0, 0.8333, 0.1675], ["Ga", 1.0, 0.3333, 0.1675], ["N", 0.0, 0.5, 0.1813], ["N", 0.1667, 0.8333, 0.1813], ["N", 0.0, 0.0, 0.1813], ["N", 0.1667, 0.3333, 0.1813], ["N", 0.3333, 0.6667, 0.1813], ["N", 0.3333, 0.1667, 0.1813], ["N", 0.5, 0.5, 0.1813], ["N", 0.6667, 0.8333, 0.1813], ["N", 0.5, 0.0, 0.1813], ["N", 0.6667, 0.3333, 0.1813], ["N", 0.8333, 0.6667, 0.1813], ["N", 0.8333, 0.1667, 0.1813], ["Ga", 0.0, 0.5, 0.2234], ["Ga", 0.1667, 0.8333, 0.2234], ["Ga", 0.0, 0.0, 0.2234], ["Ga", 0.1667, 0.3333, 0.2234], ["Ga", 0.3333, 0.6667, 0.2234], ["Ga", 0.3333, 0.1667, 0.2234], ["Ga", 0.5, 0.5, 0.2234], ["Ga", 0.6667, 0.8333, 0.2234], ["Ga", 0.5, 0.0, 0.2234], ["Ga", 0.6667, 0.3333, 0.2234], ["Ga", 0.8333, 0.6667, 0.2234], ["Ga", 0.8333, 0.1667, 0.2234], ["N", 0.1667, 0.6667, 0.2371], ["N", 0.3333, 1.0, 0.2371], ["N", 0.1667, 0.1667, 0.2371], ["N", 0.3333, 0.5, 0.2371], ["N", 0.5, 0.8333, 0.2371], ["N", 0.5, 0.3333, 0.2371], ["N", 0.6667, 0.6667, 0.2371], ["N", 0.8333, 1.0, 0.2371], ["N", 0.6667, 0.1667, 0.2371], ["N", 0.8333, 0.5, 0.2371], ["N", 0.0, 0.8333, 0.2371], ["N", 1.0, 0.3333, 0.2371], ["H", 0.3333, 1.0, 0.2591], ["H", 0.1667, 0.1667, 0.2591], ["H", 0.3333, 0.5, 0.2591], ["H", 0.5, 0.8333, 0.2591], ["H", 0.6667, 0.6667, 0.2591], ["H", 0.6667, 0.1667, 0.2591], ["H", 0.8333, 0.5, 0.2591], ["H", 0.0, 0.8333, 0.2591], ["H", 1.0, 0.3333, 0.2591], ["O", 0.963, 0.811, 0.9205], ["O", 0.1131, 0.3609, 0.8281], ["O", 0.7473, 0.0297, 0.8033], ["O", 0.6607, 0.3341, 0.9603], ["O", 0.4784, 0.4714, 0.8438], ["Hf", 0.6848, 0.7392, 0.7238], ["O", 0.6505, 0.8258, 0.6416], ["O", 0.6732, 0.3302, 0.641], ["N", 0.9071, 0.4535, 0.735], ["O", 0.1059, 0.0909, 0.9072], ["O", 0.2959, 0.6598, 0.6936], ["O", 0.3421, 0.6859, 0.6391], ["La", 0.0069, 0.0369, 0.7375], ["Hf", 0.3455, 0.0709, 0.7225], ["N", 0.3482, 0.666, 0.9531], ["Hf", 0.1505, 0.0047, 0.9392], ["Hf", 0.5719, 0.4471, 0.8789], ["O", 0.3525, 0.2043, 0.6434], ["N", 0.0033, 0.5934, 0.901], ["N", 0.8324, 0.6668, 0.6455], ["La", 0.347, 0.4011, 0.7379], ["N", 0.5045, 0.4916, 0.9582], ["O", 0.6695, 0.3847, 0.7792], ["Hf", 0.0192, 0.942, 0.8358], ["N", 0.1853, 0.0194, 0.6965], ["La", 0.3364, 0.5492, 0.817], ["Hf", 0.0134, 0.4291, 0.7671], ["N", 0.6878, 0.6171, 0.9028], ["O", 0.8661, 0.1028, 0.7029], ["Hf", 0.191, 0.1648, 0.6668], ["O", 0.221, 0.6449, 0.8499], ["O", 0.3578, 0.8472, 0.9007], ["N", 0.666, 0.83, 0.9557], ["O", 0.2605, 0.1129, 0.7561], ["O", 0.5064, 0.9992, 0.96], ["Hf", 0.6858, 0.6635, 0.9442], ["O", 0.5601, 0.0352, 0.8357], ["O", 0.942, 0.7846, 0.7551], ["O", 0.5061, 0.5767, 0.7021], ["N", 0.8156, 0.1446, 0.6471], ["O", 0.1615, 0.8317, 0.6409], ["La", 0.3513, 0.9953, 0.8517], ["Hf", 0.2109, 0.6556, 0.8916], ["Hf", 0.6812, 0.3319, 0.7388], ["O", 0.0504, 0.6942, 0.6897], ["O", 0.9171, 0.7496, 0.812], ["Hf", 0.9566, 0.1805, 0.8064], ["O", 0.5842, 0.7396, 0.8206], ["O", 0.4846, 0.277, 0.7185], ["O", 0.4307, 0.7917, 0.7713], ["N", 0.6156, 0.8539, 0.6958], ["O", 0.8432, 0.8317, 0.8605], ["O", 0.0365, 0.5078, 0.6442], ["Hf", 0.6477, 0.1805, 0.7996], ["O", 0.0653, 0.5964, 0.7954], ["La", 0.0031, 0.3261, 0.681], ["La", 0.1467, 0.2652, 0.8758], ["Hf", 0.8041, 0.9607, 0.6686], ["N", 0.634, 0.1397, 0.757], ["La", 0.6964, 0.9385, 0.8552], ["O", 0.0118, 0.0046, 0.9639], ["O", 0.464, 0.1839, 0.8122], ["O", 0.8349, 0.1746, 0.9587], ["O", 0.3971, 0.3747, 0.9065], ["O", 0.5973, 0.6521, 0.7652], ["O", 0.7279, 0.5458, 0.7203], ["O", 0.8367, 0.6492, 0.9649], ["N", 0.8655, 0.3142, 0.8043], ["Hf", 0.1825, 0.6846, 0.6604], ["Hf", 0.4997, 0.8601, 0.9351], ["O", 0.4861, 0.9929, 0.6422], ["La", 0.823, 0.3234, 0.9251], ["Hf", 0.2851, 0.168, 0.7996], ["Hf", 0.9924, 0.8257, 0.6666], ["O", 0.9483, 0.0852, 0.8451], ["O", 0.344, 0.3666, 0.7884], ["Hf", 0.9373, 0.6521, 0.7251], ["O", 0.1716, 0.3397, 0.9602], ["N", 0.8647, 0.8272, 0.6991], ["Hf", 0.3208, 0.4793, 0.9381], ["O", 0.9789, 0.4965, 0.961], ["O", 0.2415, 0.498, 0.8994], ["La", 0.6673, 0.5621, 0.8078], ["O", 0.9308, 0.2337, 0.8966], ["O", 0.2221, 0.5306, 0.7522], ["N", 0.3278, 0.1531, 0.958], ["O", 0.4272, 0.9392, 0.7203], ["Hf", 0.6442, 0.1561, 0.658], ["O", 0.2091, 0.9366, 0.8075], ["O", 0.1719, 0.2723, 0.7029], ["Hf", 0.0042, 0.6692, 0.9426], ["Hf", 0.0708, 0.7762, 0.7858], ["La", 0.6407, 0.4873, 0.6702], ["Hf", 0.8927, 0.7066, 0.8824], ["Hf", 0.6669, 0.0276, 0.7236], ["O", 0.0526, 0.0583, 0.7958], ["Hf", 0.4808, 0.6891, 0.6686], ["O", 0.2208, 0.1262, 0.8431], ["O", 0.0882, 0.8405, 0.8625], ["O", 0.6491, 0.9421, 0.9032], ["La", 0.8709, 0.0345, 0.9275], ["O", 0.1533, 0.7563, 0.7457], ["O", 0.0205, 0.2497, 0.7643], ["Hf", 0.4926, 0.3083, 0.9387], ["O", 0.1613, 0.8361, 0.9603], ["O", 0.5879, 0.2937, 0.901], ["N", 0.7464, 0.9237, 0.7476], ["O", 0.1482, 0.3119, 0.6457], ["Hf", 0.6203, 0.8416, 0.7826], ["N", 0.0018, 0.005, 0.6475], ["O", 0.6843, 0.2066, 0.6993], ["Hf", 0.3124, 0.7356, 0.7356], ["O", 0.4965, 0.5393, 0.6437], ["O", 0.7674, 0.5206, 0.8553], ["La", 0.9685, 0.4834, 0.8396]]}, "definitions": "The barrier for holes is the channel's valence edge less the insulator's, and that for electrons is the insulator's conduction edge less the channel's. By our own rule, the glass's valence edge passes over one filled level for every 20 anions, which in oxides usually puts it 0.2 to 0.7 eV under the highest, and with nitrogen can put it further. Its conduction edge passes over up to as many empty levels that are spread over fewer than ten atoms.", "run_times": ["r²SCAN and HSE06 on the channel's crystal (4 atoms): 11 s on 16 vCPUs (Intel Xeon).", "melt, quench and vibrations of the glass with PET-MAD, 6 runs (99 atoms): 1,258 to 2,766 s each on 4 vCPUs (AMD EPYC, Intel Xeon).", "r²SCAN relaxation of the glass in the DFT code, 6 runs (99 atoms): 297 to 1,242 s each on 16 vCPUs (Intel Xeon).", "levels of the glass in the DFT code, once with HSE06 and twice with dielectric-dependent PBE0, 6 runs (99 atoms): 712 to 1,100 s each on 16 vCPUs (Intel Xeon).", "melt and quench of the insulator on the channel with PET-MAD, 10 runs (283 atoms): 1,078 to 2,027 s each on 16 vCPUs (AMD EPYC, Intel Xeon).", "r²SCAN relaxation of the stack in the DFT code, 10 runs (373 atoms): 507 to 1,505 s each on 16 vCPUs (Intel Xeon)."]}